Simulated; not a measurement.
{"title": "A matched pair for the selective deposition of Mo: MoCl₅, with SiMe(NMe₂)₃ as the inhibitor, on W(110) and on Si₃N₄", "precursor": "MoCl₅ [molybdenum pentachloride]", "inhibitor": "SiMe(NMe₂)₃ [tris(dimethylamino)(methyl)silane]", "series": ["Selective deposition: MoCl₅ [molybdenum pentachloride], after each inhibitor, on two surfaces. The first is bare W(110), and the second is amorphous Si₃N₄ with 4.3 NH₂ and 4.3 NH per nm²"], "method": "Plane-wave PAW DFT, on periodic slabs. Learned potentials quenched any glass and proposed the poses and paths, and r²SCAN+rVV10 refined the lowest, so it gives the structures, bond lengths and charges. The other functionals' energies are single points on those structures, with hybrids only where the slab has a gap. A lower pose or path may exist, and only a few sorts of first reaction were searched. On a layer those were up to three sorts at what is left of the surface, and one attack on the inhibitor.", "known_errors": "Such calculations failed our test of whether they predict a measured selectivity. A kinetic rule, which we fixed beforehand, turned their energies into a call of growth on one surface, on the other, or with no selectivity. It was right for 22 of 50 published cases (44%), where always saying “no selectivity” is right for 25. Of the 25 selective cases it got 6 and had 3 backwards, and it called 9 of the other 25 selective. Where all the functionals agreed it was right for 19 of 38. On 24 further cases it got 11, as does that same guess. This tests the slabs, the energies and that rule together, and says nothing of any one energy's accuracy. The simpler comparisons of rates that are given here weren't tested themselves, and neither they nor the methods' agreement should be read as a forecast of whether or where a film grows. Each surface is one small, ideal patch, which is taken to stay as it is. A rate is that of the most reactive site that was found, however scarce, so a face with few such sites can seem as reactive as one with many. Steps, grain boundaries, dirt, later reactions, the precursor's decomposition in the gas and the growth of nuclei are left out, so a ratio of first steps' rates isn't a film's selectivity. This method's transition states missed our check against measurements: r²SCAN+rVV10 put 18 of 19, mostly of small molecules on silicon and metals, lower against the gas than experiments do, and was off by 0.38 eV on average (76% of their mean size, or 3.7 decades in a rate at 250 °C), and rev-vdW-DF2 by 0.30 eV (59%). A second check judged r²SCAN+rVV10's mean errors by pass marks that we fixed beforehand. Its measurements are mostly of small molecules, and its desorptions mostly of weakly bound ones, near 200 K. The 55 free-energy barriers to desorption from metals were 22% off, mostly too high, which passes, but is no better than guessing one value for all (rev-vdW-DF2 was 30% off, mostly too low, and misses). Without Au and Ag r²SCAN+rVV10's error is 32%, which would miss. The 31 on bare oxides and graphite were 18% off, which passes (rev-vdW-DF2 was 29% off, and misses). The 20 prefactors of desorption were 1.5 decades off, mostly too high, which only just passes, but is no better than guessing one value for all. The 16 free-energy barriers to a first reaction on metals were 26% off, mostly too low, which misses (rev-vdW-DF2 was 26% off, mostly too low, and misses). The 14 free-energy barriers to a layer's decomposition on metals were 51% off, mostly too high, which misses, and is no better than guessing one value for all (rev-vdW-DF2 was 50% off, and misses). The worst was four times too high, in a perfect layer that left its fragments no free site, and 3 more layers gave no value. The 10 chances that a precursor reacts at a collision were 4.2 decades off, too high in 8, which misses, and is no better than guessing one value for all (rev-vdW-DF2 was 4.0 decades off, too high in 8, and misses). About half of those references are our estimates from the dose that saturates a face, whereas the calculation is for its best site. The 12 chances that H₂ or CH₄ reacts at a collision with a metal were 1.6 decades off, too high in 12, which passes (rev-vdW-DF2 was 1.0 decades off, too high in 10, and passes). The 43 full layers' densities were 27% off, which misses. On metals the outcome was right for 42 of 43 molecules that react on heating, and 18 of 27 that leave whole, which misses. Another 5 of its slowest cases hadn't ended. No rate was checked for a precursor of Mo, Ru or Hf, on a native oxide, or for any precursor on a layer. The Si₃N₄ slab isn't in its lowest form. The values here count from the slab as it was prepared, unless they say otherwise.", "definitions": "Energies are electronic ones, in eV, with no zero-point term. A binding energy, a top and a reaction energy count from the surface and the molecule apart, and are negative where they lie lower. A reaction's top is its highest saddle, or what stands in for one, and its products may lie higher still. Its barrier is that top above the whole molecule's bound state, as it's given. No barrier was searched between that state and the gas or a path's start, so the desorption barrier is taken as the binding's size. A reaction's values are those of the site where its path was followed, and its product may lie lower at another. A table of the fastest reaction's rates takes each method's own fastest at each temperature. But on a layer each reaction's way in from the gas was followed too, and gives the top where it's the harder step. A layer's loss counts from the intact layer, with any co-reactant apart. It's that of one of the better-held molecules, so a weaker one may go sooner, and the last ones later. A method that has no value for it is given r²SCAN+rVV10's in the fates. Those and the uptakes are a freshly dosed layer's, before any co-reactant. A star marks what is bound to the surface, and ·H a molecule or ligand that has taken up a hydrogen.", "rates": {"about": "Rates are by transition-state theory, from each named method's energies on r²SCAN+rVV10's structures, with a value for each temperature. The spread is the range of the methods' logarithms. rev-vdW-DF2 and optB88-vdW are close kin, so their agreement shows little. Gases are ideal, with their translation, rigid rotation, symmetry number and spin. Calculated vibrations are r²SCAN+rVV10's harmonic ones, of the whole molecule and of the surface's light atoms that it engages. A small imaginary one counts as real, and any under 50 cm⁻¹ is raised to that. Vibrations from the clean face are r²SCAN+rVV10's harmonic ones for the same sort of state without the inhibitor, so they leave out any entropy that crowding takes. Estimated vibrations come from a rule of ours, which turns a gas's rigid motions into soft vibrations and is fitted to calculated ones, so their prefactors are only typical ones. On 919 calculated states, most of them outside that fit, it misses the free energy's thermal part by 12% on average (about 13-fold in a rate at 280 °C), and by far more with bulky ligands, so it's shifted to match a like calculated state where there is one. Every site is taken to cover 0.2 nm², to match the calculated one, to ignore its neighbours and to trap each molecule that strikes it while it's empty. Desorption follows from that by detailed balance. “At once” marks a constant over kT/h, about 10¹³ s⁻¹, where this theory fails and no spread is given. A reaction's rate is how fast an unreacted site is converted for good, if that were its only reaction. A product can fall back until its by-product leaves, or until a further step uses it up, which is assumed to take a second. Only the time that a site spends unreacted is counted, so a rate can exceed that step's. An H atom that splits off an arriving molecule on a metal is assumed not to return. The rate includes the wait for a molecule, so it can't exceed the collisions, and methods that all reach that limit may still differ on the barrier. Tunnelling, other conformers and a weakly bound molecule's free gliding are left out, so the spread isn't the whole error. These are single steps on an ideal face, and not rates of growth.", "celsius": [250, 400, 550], "pressures_Pa": {"inhibitor": 100}}, "surfaces": {"W(110)": {"is": "bare W(110)", "work_function_eV": {"r²SCAN+rVV10": 4.99}}, "Si₃N₄": {"is": "amorphous Si₃N₄ with 4.3 NH₂ and 4.3 NH per nm²", "note": "This is one patch of 1.2 nm² of one glass, whose sites differ from each other and from other patches'. Its top has tetrahedra that share an edge, which may be unusually reactive.", "slab's_band_edges_from_the_vacuum_eV": {"r²SCAN+rVV10": {"highest_filled": -4.53, "lowest_empty": -0.76}, "HSE06-D3(BJ)": {"highest_filled": -5.15, "lowest_empty": -0.75}}}}, "precursor_on_the_clean_surfaces": {"W(110)": {"cell": "1.13 nm², 64 atoms before the gas, 3×3 k-points and 510 eV", "doubts": ["Some of these results are doubtful; see the notes after them."], "whole_molecule": {"held_by": "4 bonds between its Mo and the face's W and 6 bonds between its Cl and the face's W", "shortest_distances_Å": {"its Mo to the face's W": 2.74, "its Cl to the face's W": 2.42}, "its_most_stretched_bond": "Mo–Cl, by 18%", "bader_charge_of_the_bound_molecule_e": -1.73, "binding_energy_eV": {"r²SCAN+rVV10": -6.79, "rev-vdW-DF2": -6.19, "optB88-vdW": -6.05, "spread": "0.74 eV (11%)"}, "vibrations": "calculated", "desorption": {"log10_prefactor_per_second_at_400_C": 18.0, "log10_rate_constant_per_second": {"r²SCAN+rVV10": [-46.1, -31.8, -22.7], "rev-vdW-DF2": [-40.3, -27.3, -19.1], "optB88-vdW": [-39.0, -26.3, -18.2], "spread": [7.1, 5.5, 4.5]}}}, "fastest_reaction_by_r²SCAN+rVV10_at_400_C": {"equation": "MoCl₅ → MoCl₄* + Cl*", "doubts": ["Some of these results are doubtful; see the notes after them."], "sort": "scission of its Mo–Cl bond", "lengths_at_its_top_Å": {"Mo–Cl, parting": 2.69}, "bader_charge_of_the_gas's_atoms_at_its_end_e": -1.92, "vibrations": "calculated", "log10_prefactor_per_second_at_400_C": 12.5, "notes_on_the_results": {"doubts": ["By r²SCAN+rVV10 at 400 °C its product mostly falls back, so its rate rests on the assumed further step, and would be higher if that is quicker, as when its parts move apart on the metal or one of them desorbs."]}}, "notes_on_the_results": {"doubts": ["The search for poses also met a reacted state (MoCl₅ → MoCl₃* + Cl* + Cl*) at about -7.4 eV in r²SCAN+rVV10, below the bound molecule and every product on the surface that is given. No path to it is given, so the molecule may be held more firmly than these values and rates suggest."]}}, "Si₃N₄": {"cell": "1.16 nm², 105 atoms before the gas, 1×1 k-points and 510 eV", "doubts": ["Some of these results are doubtful; see the notes after them."], "whole_molecule": {"held_by": "1 bond between its Mo and the face's N and 2 hydrogen bonds between its Cl and the face's H", "shortest_distances_Å": {"its Mo to the face's N": 1.88, "its Cl to the face's H": 2.08}, "its_most_stretched_bond": "Mo–Cl, by 10%", "bader_charge_of_the_bound_molecule_e": -0.68, "binding_energy_eV": {"r²SCAN+rVV10": -2.49, "rev-vdW-DF2": -2.27, "optB88-vdW": -2.47, "HSE06-D3(BJ)": -2.83, "spread": "0.56 eV (22%)"}, "vibrations": "calculated", "desorption": {"log10_prefactor_per_second_at_400_C": 18.3, "log10_rate_constant_per_second": {"r²SCAN+rVV10": [-4.3, 0.8, 3.9], "rev-vdW-DF2": [-2.2, 2.4, 5.2], "optB88-vdW": [-4.1, 0.9, 4.1], "HSE06-D3(BJ)": [-7.5, -1.8]}}}, "fastest_reaction_by_r²SCAN+rVV10_at_400_C": {"equation": "N–H* + MoCl₅ → N–MoCl₄* + HCl", "sort": "exchange of its Cl with the face's N–H", "lengths_at_its_top_Å": {"N–H, parting": 3.25, "Mo–Cl, parting": 3.53, "Mo–N, forming": 1.92}, "vibrations": "calculated", "log10_prefactor_per_second_at_400_C": 12.4, "notes_on_the_results": {"doubts": ["At its path's end the HCl has given its proton to another atom, so its desorption energy includes its forming again."]}}, "other_reactions": [{"equation": "MoCl₅ → MoCl₅*, with new covalent bonds", "notes_on_the_results": {"doubts": ["At 400 °C its product mostly falls back."]}}], "notes_on_the_results": {"doubts": ["One of the face's protons moved to, or well towards, another atom under the bound molecule. The binding includes that, and no barrier to it was searched for."]}}}, "inhibitor_on_the_clean_surfaces": {"W(110)": {"cell": "1.13 nm², 64 atoms before the gas, 3×3 k-points and 510 eV", "whole_molecule": {"held_by": "3 bonds between its N and the face's W", "shortest_distances_Å": {"its N to the face's W": 2.3}, "its_most_stretched_bond": "Si–N, by 8%", "bader_charge_of_the_bound_molecule_e": -0.33, "binding_energy_eV": {"r²SCAN+rVV10": -1.98, "optB88-vdW": -1.55}, "vibrations": "calculated", "desorption": {"log10_prefactor_per_second_at_400_C": 21.5, "log10_rate_constant_per_second": {"r²SCAN+rVV10": [3.4, 7.5], "rev-vdW-DF2": [7.1, 10.3, 12.3], "optB88-vdW": [7.6, 10.8, 12.7]}}}, "fastest_reaction_by_r²SCAN+rVV10_at_400_C": {"equation": "SiMe(NMe₂)₃ → SiMe(NMe₂)₂* + NMe₂*", "doubts": ["Some of these results are doubtful; see the notes after them."], "sort": "scission of its Si–NMe₂ bond", "lengths_at_its_top_Å": {"Si–N, parting": 2.11}, "bader_charge_of_the_gas's_atoms_at_its_end_e": -1.01, "barrier_eV": {"r²SCAN+rVV10": 0.05, "rev-vdW-DF2": 0.05, "optB88-vdW": 0.11, "spread": "0.06 eV"}, "top_eV": {"r²SCAN+rVV10": -1.93, "rev-vdW-DF2": -1.56, "optB88-vdW": -1.43, "spread": "0.50 eV (26%)"}, "reaction_energy_eV": {"r²SCAN+rVV10": -3.87, "rev-vdW-DF2": -3.42, "optB88-vdW": -3.35, "spread": "0.52 eV (13%)"}, "vibrations": "calculated", "log10_prefactor_per_second_at_400_C": 12.4, "notes_on_the_results": {"doubts": ["Its reaction energy is that of a lower form of the product, to which no way was calculated."]}}, "log10_rate_of_the_fastest_reaction_per_site_per_second": {"r²SCAN+rVV10": [5.2, 5.2, 5.1], "rev-vdW-DF2": [5.2, 5.2, 4.0], "optB88-vdW": [5.2, 5.2, 3.5], "spread": [0.0, 0.0]}, "other_reactions": [{"equation": "SiMe(NMe₂)₃ → C₇H₂₀N₃Si* + H*, by C–H scission", "doubts": ["Some of these results are doubtful; see the notes after them."], "r²SCAN+rVV10": {"top_eV": -1.53, "reaction_energy_eV": -2.82}, "notes_on_the_results": {"doubts": ["Another proposed path, which might be lower, came to nothing in DFT.", "Its reaction energy is that of a lower form of the product, to which no way was calculated."]}}]}, "Si₃N₄": {"cell": "1.16 nm², 105 atoms before the gas, 1×1 k-points and 510 eV", "whole_molecule": {"held_by": "1 hydrogen bond between its N and the face's H", "shortest_distances_Å": {"its N to the face's H": 2.19}, "bader_charge_of_the_bound_molecule_e": 0.0, "binding_energy_eV": {"r²SCAN+rVV10": -0.81, "rev-vdW-DF2": -0.7, "optB88-vdW": -0.95, "HSE06-D3(BJ)": -0.88, "ωB97M-V": -0.88, "spread": "0.25 eV (31%)"}, "vibrations": "calculated", "desorption": {"log10_rate_constant_per_second": {"r²SCAN+rVV10": [11.7, "at once", "at once"], "rev-vdW-DF2": [12.8, "at once", "at once"], "optB88-vdW": [10.4, 12.1, 13.2], "HSE06-D3(BJ)": [11.0, 12.6, "at once"], "ωB97M-V": [11.0, 12.6, "at once"], "spread": [2.4, null, null]}}}, "fastest_reaction_by_r²SCAN+rVV10_at_400_C": {"equation": "N–H* + SiMe(NMe₂)₃ → N–SiMe(NMe₂)₂* + HNMe₂", "sort": "exchange of its NMe₂ with the face's N–H", "lengths_at_its_top_Å": {"N–H, parting": 1.76, "H–N, forming": 1.05, "Si–N, forming": 2.56}, "barrier_eV": {"r²SCAN+rVV10": 1.56, "rev-vdW-DF2": 1.48, "optB88-vdW": 1.51, "HSE06-D3(BJ)": 1.56, "ωB97M-V": 1.58, "spread": "0.10 eV (6%)"}, "top_eV": {"r²SCAN+rVV10": 0.75, "rev-vdW-DF2": 0.78, "optB88-vdW": 0.56, "HSE06-D3(BJ)": 0.68, "ωB97M-V": 0.7, "spread": "0.22 eV (29%)"}, "reaction_energy_with_the_by_product_in_the_gas_eV": {"r²SCAN+rVV10": -0.58, "rev-vdW-DF2": -0.49, "optB88-vdW": -0.66, "HSE06-D3(BJ)": -0.73, "ωB97M-V": -0.64, "spread": "0.24 eV (41%)"}, "desorption_barrier_of_the_by_product_eV": {"r²SCAN+rVV10": 0.48, "rev-vdW-DF2": 0.43, "optB88-vdW": 0.55, "HSE06-D3(BJ)": 0.49, "ωB97M-V": 0.5, "spread": "0.12 eV (25%)"}, "vibrations": "calculated", "log10_prefactor_per_second_at_400_C": 10.7}, "log10_rate_of_the_fastest_reaction_per_site_per_second": {"r²SCAN+rVV10": [-10.9, -9.0, -7.8], "rev-vdW-DF2": [-11.1, -9.2, -8.0], "optB88-vdW": [-9.0, -7.5, -6.6], "HSE06-D3(BJ)": [-10.2, -8.5, -7.4], "ωB97M-V": [-10.3, -8.6, -7.5], "spread": [2.1, 1.7]}}}, "inhibitor_layers": {"W(110)": {"form": "a layer of SiC₅H₁₅N₂ and C₂H₆N from SiMe(NMe₂)₃, held by Si–W and N–W bonds (SiMe(NMe₂)₃ → SiC₅H₁₅N₂* + C₂H₆N*)", "molecules_in_the_cell": 2, "height_Å": 4.7, "bonds_to_the_face_of_its_largest_fragment": {"Si–W": {"mean_Å": 2.61}, "N–W": {"for_each_molecule": 2.0, "mean_Å": 2.32}}, "share_of_the_face_hidden_from_above": 0.91, "widest_opening_with_one_missing_Å": 6.8, "energy_of_adding_the_first_eV": {"r²SCAN+rVV10": -3.89, "rev-vdW-DF2": -3.51, "optB88-vdW": -3.45, "spread": "0.44 eV (11%)"}, "loss_by_heat": {"equation": "C₅H₁₅N₂Si* → CH₃* + C₄H₁₂N₂Si*", "doubts": ["Some of these results are doubtful; see the notes after them."], "top_eV": {"r²SCAN+rVV10": 1.2, "rev-vdW-DF2": 1.13, "optB88-vdW": 1.16, "spread": "0.07 eV (6%)"}, "reaction_energy_eV": {"r²SCAN+rVV10": 1.14, "rev-vdW-DF2": 1.05, "optB88-vdW": 1.06, "spread": "0.09 eV (8%)"}, "vibrations": "calculated and estimated", "log10_rate_of_crossing_its_top_per_molecule_per_second": {"r²SCAN+rVV10": [4.1, 5.7], "rev-vdW-DF2": [2.3, 4.6, 6.2], "optB88-vdW": [2.0, 4.5, 6.0]}, "notes_on_the_results": {"doubts": ["By r²SCAN+rVV10 at 400 °C its product mostly falls back, so its rate of crossing is an upper limit on its decomposing by this path.", "A stretch of its way has no located saddle, and a higher one may lie there.", "In C₅H₁₅N₂Si* → CH₃* + C₄H₁₂N₂Si* nothing was followed to the gas. Its products lie where the path ended, which may be far above their lowest places. So the molecule may decompose nearly as fast as it crosses that top.", "Its molecules also rest on the face by a fully bonded N, O or S. Scissions at that atom weren't searched, so the layer may go far sooner than this."]}}}, "Si₃N₄": {"no_layer": "No layer was built, since by r²SCAN+rVV10 the whole molecule leaves within a second even at 100 °C, and no reaction that was found would leave a lasting product within an hour at 1 kPa and up to 400 °C."}}, "precursor_on_a_full_layer": {"W(110)": {"note": "These take the layer as given, though r²SCAN+rVV10 doesn't show it to stay at 250 or 400 or 550 °C.", "cell": "1.48 nm², with 148 atoms in the slab and its layer, 2×2 k-points and a cutoff of 510 eV", "doubts": ["Some of these results are doubtful; see the notes after them."], "not_searched": ["No further reaction was searched, since in the learned potential the precursor reacts freely with the face itself."], "whole_molecule": {"held_by": "bonding of its Mo to the face's W and bonding of its Cl to the face's W", "shortest_distances_Å": {"its Cl to the face's W": 2.45, "its Mo to the face's W": 2.59}, "height_of_its_Mo_above_the_undisturbed_layer's_highest_heavy_atom_Å": -1.7, "bader_charge_of_the_bound_molecule_e": -2.07, "binding_energy_eV": {"r²SCAN+rVV10": -3.45, "rev-vdW-DF2": -2.88, "optB88-vdW": -2.8, "spread": "0.65 eV (19%)"}, "vibrations": "estimated", "desorption": {"log10_prefactor_per_second_at_400_C": 18.7, "log10_rate_constant_per_second": {"r²SCAN+rVV10": [-13.8, -6.5, -2.0], "rev-vdW-DF2": [-8.3, -2.3], "optB88-vdW": [-7.6, -1.7, 2.0]}}}, "fastest_reaction_by_r²SCAN+rVV10_at_400_C": {"equation": "MoCl₅ → MoCl₄* + Cl*", "doubts": ["Some of these results are doubtful; see the notes after them."], "sort": "scission of its Mo–Cl bond", "lengths_at_its_top_Å": {"Mo–Cl, parting": 3.0}, "barrier_eV": {"r²SCAN+rVV10": 0.31, "rev-vdW-DF2": 0.22, "optB88-vdW": 0.24, "spread": "0.09 eV (29%)"}, "top_eV": {"r²SCAN+rVV10": -3.14, "rev-vdW-DF2": -2.66, "optB88-vdW": -2.56, "spread": "0.58 eV (18%)"}, "reaction_energy_eV": {"r²SCAN+rVV10": -3.19, "rev-vdW-DF2": -2.72, "optB88-vdW": -2.6, "spread": "0.59 eV (18%)"}, "vibrations": "from the clean face and estimated", "log10_prefactor_per_second_at_400_C": 13.2, "notes_on_the_results": {"doubts": ["By r²SCAN+rVV10 at 400 °C its product mostly falls back, so its rate rests on the assumed further step, and would be higher if that is quicker.", "The search moved inhibitors by up to 1.5 Å across the face, and the energies include that. No barrier to those moves was calculated, so the layer may block more than this shows."]}}, "log10_rate_of_the_fastest_reaction_per_site_per_second": {"r²SCAN+rVV10": [-2.1, -1.0], "rev-vdW-DF2": [-1.2, -0.7, -0.4], "optB88-vdW": [-1.0, -0.6]}, "notes_on_the_results": {"doubts": ["The search moved inhibitors by up to 2.0 Å across the face, and the energies include that. No barrier to those moves was calculated, so the layer may block more than this shows."]}}}, "precursor_on_a_layer_with_one_molecule_missing": {"W(110)": {"note": "These take the layer as given, though r²SCAN+rVV10 doesn't show it to stay at 250 or 400 or 550 °C.", "cell": "1.48 nm², with 116 atoms in the slab and its layer, 2×2 k-points and a cutoff of 510 eV", "not_searched": ["No further reaction was searched, since in the learned potential the precursor reacts freely with the face itself."], "whole_molecule": {"held_by": "bonding of its Mo to the face's W and bonding of its Cl to the face's W", "shortest_distances_Å": {"its Cl to the face's W": 2.44, "its Mo to the face's W": 2.69}, "bader_charge_of_the_bound_molecule_e": -1.97, "binding_energy_eV": {"r²SCAN+rVV10": -6.91, "rev-vdW-DF2": -6.39, "optB88-vdW": -6.33, "spread": "0.58 eV (8%)"}, "vibrations": "estimated", "desorption": {"log10_prefactor_per_second_at_400_C": 18.7, "log10_rate_constant_per_second": {"r²SCAN+rVV10": [-47.2, -32.5, -23.2], "rev-vdW-DF2": [-42.1, -28.6, -20.0], "optB88-vdW": [-41.6, -28.1, -19.6], "spread": [5.6, 4.4, 3.6]}}}, "fastest_reaction_by_r²SCAN+rVV10_at_400_C": {"equation": "MoCl₅ → MoCl₄* + Cl*, where the product has changes beyond this equation (1 more Cl parted from the Mo)", "doubts": ["Some of these results are doubtful; see the notes after them."], "sort": "scission of its Mo–Cl bond", "lengths_at_its_top_Å": {"Mo–Cl, parting": 2.81}, "barrier_eV": {"r²SCAN+rVV10": 0.43, "rev-vdW-DF2": 0.48, "optB88-vdW": 0.54, "spread": "0.11 eV (26%)"}, "top_eV": {"r²SCAN+rVV10": -6.48, "rev-vdW-DF2": -5.91, "optB88-vdW": -5.8, "spread": "0.68 eV (10%)"}, "reaction_energy_eV": {"r²SCAN+rVV10": -7.21, "rev-vdW-DF2": -6.56, "optB88-vdW": -6.42, "spread": "0.79 eV (11%)"}, "vibrations": "from the clean face and estimated", "log10_prefactor_per_second_at_400_C": 13.2, "notes_on_the_results": {"doubts": ["By r²SCAN+rVV10 at 400 °C its product mostly falls back, so its rate rests on the assumed further step, and would be higher if that is quicker, as when its parts move apart on the metal or one of them desorbs.", "Other bonds changed too, or an inhibitor was pushed up, and the energies include that."]}}, "log10_rate_of_the_fastest_reaction_per_site_per_second": {"r²SCAN+rVV10": [2.7, 2.4], "rev-vdW-DF2": [2.1, 1.8, 1.7], "optB88-vdW": [1.2, 1.2]}}}, "comparison": {"about": "These are calculated steps on ideal slabs, and no forecast of whether or where a film grows, even where the methods agree. A rule that we built on such steps called 22 of 50 published cases of selective deposition rightly (44%), where always saying “no selectivity” gets 25. What follows comes from the same states as the rates above. The precursor's uptake is how often an empty site gains it for at least a second. Where the bound molecule stays that long, every collision is assumed to count, less any that a calculated saddle before that state turns back. Otherwise it's the collisions times the chance of its likeliest reaction that leaves its central atom there. It has a range where a product can fall back or carry that atom off, or where the whole molecule, if it ignored its neighbours, would fill most sites but leaves within a second, as the further step that uses that state up takes a second or no time. Where r²SCAN+rVV10 has a by-product leave within that second, its calculated exit is the further step, and gives no range. By our own criterion the inhibitor stays where a lone molecule takes the layer's form within 100 s at 100 Pa, and then can't return to the gas within a second. A form that loses an H to a metal, or an acidic one to a bare metallic nitride's N or a metal's adsorbed O (whose hop to the metal is assumed), stays instead unless it's over 0.2 eV uphill in free energy, with that H adsorbed or gone as H₂ at 0.1 Pa, and always where we lack the H's energy. The layer is then taken to be complete, unless heat removes one of its molecules, or takes one over the top of a scission on a metal (other than a β hydrogen's), within a second, which may only thin it, and the precursor then has no rate. Nor has it where a form that wouldn't last crosses such a top, or loses one of two fragments other than H, sooner than it returns to the gas. Otherwise, where no form stays the surface is taken to be clean, though a few molecules may still break there, and where only another form does, whose layer wasn't calculated, the precursor has no rate. A layer is full by our own cut-off on what a further molecule gains, and a missing molecule's site is as it was before the inhibitor came. Further bonds, cross-links and reactions of a molecule's leftover ligands are left out, and only a few sorts of loss were searched. A form that has given off a by-product is assumed not to return, though on a hydroxylated oxide it might, by taking a neighbouring OH's proton.", "the_inhibitor's_fate": {"W(110)": {"note": "These leave out a possible way of decomposing, which wasn't searched.", "r²SCAN+rVV10": ["may decompose", "thins or decomposes", "thins or decomposes"], "rev-vdW-DF2": ["thins or decomposes", "thins or decomposes", "stays in another form"], "optB88-vdW": ["may decompose", "thins or decomposes", "stays in another form"]}, "Si₃N₄": {"r²SCAN+rVV10": ["reacts too slowly to stay", "reacts too slowly to stay", "reacts too slowly to stay"], "rev-vdW-DF2": ["reacts too slowly to stay", "reacts too slowly to stay", "reacts too slowly to stay"], "optB88-vdW": ["reacts too slowly to stay", "reacts too slowly to stay", "reacts too slowly to stay"], "HSE06-D3(BJ)": ["reacts too slowly to stay", "reacts too slowly to stay", "reacts too slowly to stay"], "ωB97M-V": ["reacts too slowly to stay", "reacts too slowly to stay", "reacts too slowly to stay"]}}, "log10_of_the_precursor's_uptake_on_W(110)_over_that_on_Si₃N₄": {"without the inhibitor": {"r²SCAN+rVV10": [0.0, 0.1, 0.5], "rev-vdW-DF2": [0.0, 0.5, "0.4 to 1.4"], "optB88-vdW": [0.0, 0.0]}}, "at_400_C": {"the inhibitor": "By r²SCAN+rVV10, on W(110) the inhibitor thins or decomposes, and on Si₃N₄ it reacts too slowly to stay. On W(110) heat breaks up a better-held molecule of the layer in very roughly 10^-4 s (C₅H₁₅N₂Si* → CH₃* + C₄H₁₂N₂Si*, +1.1 eV), though its fragments may rejoin. What that leaves can differ from the calculated gap.", "without the inhibitor": "By r²SCAN+rVV10, on W(110) the precursor binds by 6.8 eV and stays, and is assumed to be taken up at every collision, which is an upper limit, as any barrier on its way in is left out. On Si₃N₄ the precursor is taken up by reacting (N–H* + MoCl₅ → N–MoCl₄* + HCl), at about 10^4 s⁻¹. On Si₃N₄ that uptake is an empty site's, but most sites hold the whole molecule, and so react at about 10^2 s⁻¹. Its calculated uptake is within tenfold on the two by all 3 methods. It's over 1 s⁻¹ on both by all 3 methods."}}, "run_times": {"about": "Measured hours of all the calculations that this pair draws on, most of which other records share. A card is a GPU.", "programs": ["dft", "dft", "PET-MAD-S 1.6.0", "simple-dftd3 1.7"], "r²SCAN+rVV10": {"core_hours": 933.47}, "rev-vdW-DF2": {"core_hours": 91.86}, "optB88-vdW": {"core_hours": 123.81}, "HSE06-D3(BJ)": {"core_hours": 4.73, "card_hours": 0.06}, "ωB97M-V": {"core_hours": 17.94, "card_hours": 0.01}, "searches, and other runs": {"core_hours": 257.85, "card_hours": 0.12}}}